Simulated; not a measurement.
{"formula": "K2Cd2O3", "space_group": "P2_1/c", "property": "phonon spectrum", "method": {"name": "harmonic phonons by finite displacements in r²SCAN", "program": "The DFT code for the forces and phonopy 4.13 for the interpolation, with our own scripts for the force constants and sums", "known_error": "In our tests of r²SCAN on insulators without moments, the highest optical frequency at Γ, without any longitudinal shift, was typically 1.3% from the measured one (91 crystals) and the entropy at 298 K 1.2% (62), with nine in ten within about 6 and 4%, but one soft polar mode was 30% too low."}, "notes": ["The force constants are from frozen waves at 8 distinct wavevectors, on a superlattice that is at least 12 Å across.", "The LO–TO splitting is from Born charges and ε∞ found by perturbation theory with r²SCAN.", "The optical frequencies at Γ are without the shift of the longitudinal modes.", "The sums over the modes are given whether or not the crystal survives to each temperature, and leave out anharmonicity and thermal expansion.", "An instability between the calculated wavevectors could be missed, as could a weak one to a uniform strain.", "The Debye temperature is that of a Debye spectrum with the same mean frequency, and can lie far from the usual one, which rests on the sound waves.", "The dispersion's lines are in the reciprocal axes of the conventional cell, and run from Γ up to the wave that doubles the primitive cell. A point with * is interpolated, which is least sure for the lowest branches, and can make a real mode imaginary. At ζ = 0 the longitudinal modes have their shift for that direction.", "Wavevectors q are in the reciprocal axes of the conventional cell.", "The remaining notes are on the crystal's structure and ground state.", "The gap of an oxide of Zn, Cd, In or tetravalent Sn in r²SCAN is often half the real one."], "structure": {"cell": {"a": 6.423, "b": 6.629, "c": 6.768, "beta": 117.88}, "sites": [["K", "4e", 0.1596, 0.1546, 0.4118], ["Cd", "4e", 0.3386, 0.6262, 0.5773], ["O", "2a", 0, 0, 0], ["O", "4e", 0.3704, 0.5986, 0.2626]], "relaxed_in": "r²SCAN", "starting_structure": "a measured one from the Crystallography Open Database"}, "values": {"has_imaginary_modes": false, "highest_frequency_cm-1": 587, "optical_frequencies_at_gamma_cm-1": [24, 54, 56, 61, 62, 92, 101, 107, 108, 109, 118, 125, 128, 133, 144, 152, 156, 165, 181, 182, 188, 201, 216, 222, 223, 228, 241, 252, 260, 308, 323, 348, 363, 402, 449, 475, 520, 551, 557], "highest_longitudinal_frequency_at_gamma_cm-1": 587, "frequencies_at_zone_boundary_cm-1": {"q = (1/2, 0, 1/2)": [27, 27, 52, 52, 59, 59, 72, 72, 87, 87, 113, 113, 118, 118, 127, 127, 133, 133, 143, 143, 167, 167, 190, 190, 212, 212, 218, 218, 232, 232, 272, 272, 324, 324, 395, 395, 424, 424, 487, 487, 574, 574], "q = (0, 1/2, 0)": [32, 32, 49, 49, 61, 61, 68, 68, 85, 85, 92, 92, 122, 122, 130, 130, 138, 138, 143, 143, 171, 171, 187, 187, 216, 216, 223, 223, 235, 235, 274, 274, 316, 316, 355, 355, 460, 460, 506, 506, 556, 556], "q = (0, 1/2, 1/2)": [35, 35, 61, 61, 63, 63, 85, 85, 92, 92, 111, 111, 111, 111, 127, 127, 132, 132, 132, 132, 164, 164, 180, 180, 212, 212, 227, 227, 230, 230, 284, 284, 330, 330, 350, 350, 428, 428, 516, 516, 555, 555], "q = (0, 0, 1/2)": [35, 35, 44, 44, 70, 70, 79, 79, 86, 86, 99, 99, 110, 110, 122, 122, 147, 147, 162, 162, 165, 165, 173, 173, 213, 213, 221, 221, 238, 238, 271, 271, 333, 333, 358, 358, 436, 436, 513, 513, 555, 555], "q = (1/2, 1/2, 1/2)": [42, 42, 57, 57, 68, 68, 73, 73, 89, 89, 95, 95, 110, 110, 133, 133, 135, 135, 156, 156, 159, 159, 180, 180, 207, 207, 225, 225, 236, 236, 280, 280, 324, 324, 366, 366, 461, 461, 470, 470, 574, 574], "q = (1/2, 0, 0)": [45, 46, 60, 60, 68, 69, 84, 84, 86, 96, 108, 111, 116, 118, 122, 129, 133, 141, 150, 153, 157, 166, 166, 178, 202, 215, 220, 232, 234, 244, 247, 281, 324, 345, 356, 368, 429, 467, 474, 482, 568, 583], "q = (1/2, 1/2, 0)": [54, 54, 64, 64, 69, 69, 81, 81, 96, 96, 104, 104, 114, 114, 126, 126, 143, 143, 151, 151, 156, 156, 173, 173, 211, 211, 217, 217, 237, 237, 273, 273, 339, 339, 360, 360, 428, 428, 492, 492, 573, 573]}, "dispersion_cm-1": {"(ζ, 0, 0)": {"ζ = 0": [0, 0, 0, 54, 56, 61, 62, 72, 92, 101, 107, 108, 109, 118, 125, 128, 136, 144, 152, 159, 165, 181, 182, 188, 201, 216, 223, 228, 241, 252, 256, 271, 308, 347, 348, 363, 402, 475, 483, 520, 551, 585], "ζ = 1/4*": [28, 31, 57, 58, 64, 71, 71, 79, 84, 97, 97, 100, 113, 120, 128, 131, 136, 150, 152, 154, 161, 169, 173, 182, 210, 213, 221, 226, 239, 248, 251, 277, 316, 346, 351, 366, 411, 475, 482, 495, 562, 584], "ζ = 1/2": [45, 46, 60, 60, 68, 69, 84, 84, 86, 96, 108, 111, 116, 118, 122, 129, 133, 141, 150, 153, 157, 166, 166, 178, 202, 215, 220, 232, 234, 244, 247, 281, 324, 345, 356, 368, 429, 467, 474, 482, 568, 583]}, "(0, ζ, 0)": {"ζ = 0": [0, 0, 0, 24, 54, 56, 61, 71, 92, 101, 107, 108, 109, 118, 125, 128, 133, 144, 152, 156, 165, 181, 186, 188, 201, 216, 222, 223, 233, 252, 260, 276, 308, 323, 348, 365, 449, 475, 490, 520, 554, 557], "ζ = 1/4*": [24, 25, 41, 41, 50, 59, 63, 68, 80, 94, 104, 107, 109, 123, 127, 131, 134, 138, 143, 156, 166, 179, 186, 186, 208, 217, 222, 223, 233, 243, 268, 276, 310, 321, 349, 362, 452, 469, 496, 516, 555, 557], "ζ = 1/2": [32, 32, 49, 49, 61, 61, 68, 68, 85, 85, 92, 92, 122, 122, 130, 130, 138, 138, 143, 143, 171, 171, 187, 187, 216, 216, 223, 223, 235, 235, 274, 274, 316, 316, 355, 355, 460, 460, 506, 506, 556, 556]}, "(0, 0, ζ)": {"ζ = 0": [0, 0, 0, 31, 54, 56, 61, 62, 92, 101, 107, 108, 109, 118, 125, 128, 133, 144, 152, 157, 165, 181, 182, 188, 201, 216, 223, 228, 241, 252, 260, 266, 308, 348, 359, 363, 402, 475, 502, 520, 551, 557], "ζ = 1/4*": [23, 25, 33, 53, 56, 62, 64, 81, 87, 89, 100, 105, 106, 116, 118, 130, 144, 147, 148, 162, 163, 174, 178, 180, 208, 217, 219, 229, 233, 252, 263, 269, 317, 344, 358, 361, 412, 462, 507, 517, 553, 556], "ζ = 1/2": [35, 35, 44, 44, 70, 70, 79, 79, 86, 86, 99, 99, 110, 110, 122, 122, 147, 147, 162, 162, 165, 165, 173, 173, 213, 213, 221, 221, 238, 238, 271, 271, 333, 333, 358, 358, 436, 436, 513, 513, 555, 555]}}, "density_of_states": {"bin_width_cm-1": 40, "percent_of_modes": [3, 16, 14, 15, 9, 13, 4, 3, 6, 3, 2, 3, 4, 1, 4]}, "mean_frequency_cm-1": 211, "mean_frequency_by_element_cm-1": {"K": 127, "Cd": 125, "O": 325}, "debye_temperature_of_the_mean_frequency_K": 405, "widest_gap_cm-1": 31, "branch_groups": [{"branches": 24, "range_cm-1": [0, 191], "kinetic_energy_percent": {"K": 46, "Cd": 44, "O": 11}}, {"branches": 8, "range_cm-1": [201, 297], "kinetic_energy_percent": {"O": 76, "K": 13, "Cd": 12}}, {"branches": 8, "range_cm-1": [308, 520], "kinetic_energy_percent": {"O": 94}}, {"branches": 2, "range_cm-1": [551, 587], "kinetic_energy_percent": {"O": 97}}], "zero_point_energy_meV_per_atom": 39.3, "vibrational_free_energy_meV_per_atom": {"50 K": 39, "100 K": 34, "200 K": 16, "298 K": -13, "600 K": -142, "1000 K": -371}, "vibrational_entropy_J_per_K_mol_atoms": {"50 K": 4.4, "100 K": 11.8, "200 K": 23.7, "298 K": 32.2, "600 K": 48.6, "1000 K": 61.1}, "isochoric_heat_capacity_J_per_K_mol_atoms": {"50 K": 7.4, "100 K": 14.1, "200 K": 20.0, "298 K": 22.3, "600 K": 24.2, "1000 K": 24.7}, "isochoric_specific_heat_at_298_K_J_per_g_K": 0.444, "mean_on_site_force_constant_N_per_m": {"K": 44, "Cd": 151, "O": 119}, "rms_displacement_along_one_axis_at_298_K_Å": {"K": 0.157, "Cd": 0.114, "O": 0.136}, "rms_displacement_along_one_axis_at_0_K_Å": {"K": 0.065, "Cd": 0.042, "O": 0.068}, "rms_displacement_by_axis_at_298_K_Å": {"K": {"a": 0.183, "b": 0.149, "c": 0.148}, "Cd": {"a": 0.099, "b": 0.118, "c": 0.121}, "O": {"a": 0.142, "b": 0.135, "c": 0.128}}}, "ground_state": {"method": "r²SCAN", "program": "dft", "energy_above_hull_meV_per_atom": 0, "magnetic_order": "none"}, "notes_on_the_results": {"notes": ["The zone's boundary is listed only where a wave doubles the cell. The softest mode there has 46% of its kinetic energy on Cd, 27% on O and 27% on K. O moves furthest."]}, "run_times": {"this_property": ["r²SCAN single point (14 atoms, 128 k-points): 32 s on 4 vCPUs (AMD EPYC).", "r²SCAN single point, 104 runs: from 11 s (14 atoms, 128 k-points) to 40 s (28 atoms, 64 k-points) on 16 vCPUs, summing to 40 min.", "r²SCAN DFPT permittivity and Born charges with their ground state (14 atoms, 96 k-points, 400-point k-mesh for the density and further k-points of its own for the field's response): 4.0 min on 16 vCPUs (AMD EPYC).", "phonopy, phonon spectrum and thermal properties from given force constants (14 atoms): 4 s on 4 vCPUs (AMD EPYC).", "phonopy, phonon density of states from given force constants (14 atoms): 3 s on 4 vCPUs (AMD EPYC).", "phonopy, phonon dispersion from given force constants (14 atoms): 2 s on 4 vCPUs (AMD EPYC).", "Together these used 12 vCPU-hours."]}}